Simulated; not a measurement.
{"series": "Ru in the voids of amorphous mononitrides", "what_changes": "the metal", "about": "These values are gathered from the members' own records, and the series may have further members that aren't given here. A pair of members is compared in the methods that have both. The methods disagree on it if two put it in opposite orders, each by more than any stated margin, and it's otherwise too close to tell if one is within that margin. Signs are counted likewise. A percentage is null where the mean size is within the margin. Agreement between methods doesn't show that they're right.", "quantities": [{"quantity": "the mean solution energy of an extra atom that was put into a void, against its element, in eV", "methods_and_checks": ["Plane-wave PAW DFT, on paths that a learned potential proposed, in cells of 100 to 120 atoms that learned potentials quenched. The other methods are single points on them, and PBEsol's and RPBE's are scaled to their own volumes. This missed its check. It rests on three loose measurements of Cu's activation energy, with a mark of 25% on average. The last probably includes the energy of solution, and our mean top over the element is 58% under it. We found no value that we could use for amorphous Ta–N, Ta–Si–N, Ti–Si–N, W–N or a carbide. In 32 scored cases in metallic glasses the same barrier was on average 53% off, and too low in all. So these single hops' barriers and rates shouldn't be taken for those of long-range diffusion. No solution energy was checked. Sites differ, so in nitrides and carbides a case's mean solution energy has a standard error of about 0.24 eV (34% of its typical size), and its mean barrier one of 0.23 eV (18%). In other hosts those are 0.16 eV (26%) and 0.18 eV (16%)."]}, {"quantity": "the mean barrier of the lowest single hop that was found from where it came to rest, in eV", "methods_and_checks": ["Plane-wave PAW DFT, on paths that a learned potential proposed, in cells of 100 to 120 atoms that learned potentials quenched. The other methods are single points on them, and PBEsol's and RPBE's are scaled to their own volumes. This missed its check. It rests on three loose measurements of Cu's activation energy, with a mark of 25% on average. The last probably includes the energy of solution, and our mean top over the element is 58% under it. We found no value that we could use for amorphous Ta–N, Ta–Si–N, Ti–Si–N, W–N or a carbide. In 32 scored cases in metallic glasses the same barrier was on average 53% off, and too low in all. So these single hops' barriers and rates shouldn't be taken for those of long-range diffusion. No solution energy was checked. Sites differ, so in nitrides and carbides a case's mean solution energy has a standard error of about 0.24 eV (34% of its typical size), and its mean barrier one of 0.23 eV (18%). In other hosts those are 0.16 eV (26%) and 0.18 eV (16%)."], "members": [{"member": "amorphous TiN", "note": "Its record has doubts on 1 of 4 places.", "r²SCAN": 1.77, "PBEsol": 1.82, "RPBE": 1.62}, {"member": "amorphous VN"}, {"member": "amorphous NbN", "note": "In 2 of 6 places it took a host atom's site. Its record has doubts on 2 of 6 places.", "r²SCAN": 1.7, "PBEsol": 1.75, "RPBE": 1.55}, {"member": "amorphous MoN", "note": "In 1 of 6 places it took a host atom's site. Its record has doubts on 1 of 6 places.", "r²SCAN": 1.43, "PBEsol": 1.38, "RPBE": 1.31}, {"member": "amorphous TaN", "note": "Its record has doubts on 2 of 6 places.", "r²SCAN": 1.61, "PBEsol": 1.69, "RPBE": 1.45}, {"member": "amorphous WN", "note": "Its record has doubts on 1 of 6 places.", "r²SCAN": 1.44, "PBEsol": 1.41, "RPBE": 1.3}]}, {"quantity": "the mean energy at that hop's top, against the guest's element, in eV", "methods_and_checks": ["Plane-wave PAW DFT, on paths that a learned potential proposed, in cells of 100 to 120 atoms that learned potentials quenched. The other methods are single points on them, and PBEsol's and RPBE's are scaled to their own volumes. This missed its check. It rests on three loose measurements of Cu's activation energy, with a mark of 25% on average. The last probably includes the energy of solution, and our mean top over the element is 58% under it. We found no value that we could use for amorphous Ta–N, Ta–Si–N, Ti–Si–N, W–N or a carbide. In 32 scored cases in metallic glasses the same barrier was on average 53% off, and too low in all. So these single hops' barriers and rates shouldn't be taken for those of long-range diffusion. No solution energy was checked. Sites differ, so in nitrides and carbides a case's mean solution energy has a standard error of about 0.24 eV (34% of its typical size), and its mean barrier one of 0.23 eV (18%). In other hosts those are 0.16 eV (26%) and 0.18 eV (16%)."], "members": [{"member": "amorphous TiN", "note": "Its record has doubts on 1 of 4 places.", "r²SCAN": 2.75, "PBEsol": 2.57, "RPBE": 2.7}, {"member": "amorphous VN"}, {"member": "amorphous NbN", "note": "In 2 of 6 places it took a host atom's site. Its record has doubts on 2 of 6 places.", "r²SCAN": 2.2, "PBEsol": 2.07, "RPBE": 2.18}, {"member": "amorphous MoN"}, {"member": "amorphous TaN", "note": "Its record has doubts on 2 of 6 places.", "r²SCAN": 2.45, "PBEsol": 2.27, "RPBE": 2.4}, {"member": "amorphous WN", "note": "Its record has doubts on 1 of 6 places.", "r²SCAN": 2.17, "PBEsol": 1.79, "RPBE": 2.19}]}]}